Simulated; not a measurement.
{"formula": "Ba3Zr2O7", "space_group": "I4/mmm", "property": "point defect", "of": {"defect": "Zr on Ba's site", "site": ["Ba", "4e", 0, 0, 0.186]}, "method": {"name": "DD-RSH-CAM supercell at one k-point, with the atoms held where r²SCAN left them after a search in PBEsol, and corrected for its size", "program": "VASP 6.6.1, with our DFT code for the band gap and the permittivities, and pydefect 0.10.1 for the correction", "known_error": "This sort of defect wasn't checked systematically, but donors' levels deeper than 0.1 eV were 0.4 eV from measured ones on average, and anion vacancies' 0.2 eV."}, "notes": ["VASP then ran DD-RSH-CAM on four of the defect's structures and on the perfect cell, with the atoms held. Those are the states that were stable in r²SCAN or might become so, with any other spin that lay lowest in PBEsol but that neither of the two could hold, and the hybrid hasn't tested any other charge. The valence-band top is the perfect cell's highest level, moved by r²SCAN's step from its k-point to the true top, and the gap of 5.9 eV is DD-RSH-CAM's by our DFT code. DD-RSH-CAM's share of exact exchange falls from 100% at short range to 23% at long range, which is the inverse of the crystal's electronic permittivity, and is half way between at 0.3 Å. Where a band edge is made of d levels whose shell isn't full, DD-RSH-CAM's gap can be far too wide: by 1 to 3 eV in the monoxides from MnO to NiO (Liu et al., 2020, J. Phys.: Condens. Matter 32, 015502). In our tests it is 0.7 eV too wide in TiO₂, whose shell is empty, and in LiCoO₂, whose cobalt has no moment, it is 6.5 eV where HSE06 gives 4.2.", "Only the nearest neighbours are listed, so longer bonds may be left out.", "The remaining notes are on the crystal's structure and ground state.", "The gap in r²SCAN is typically 20 to 30% too narrow, by our tests."], "caution": "Some of these results are doubtful; see the notes after them.", "values": {"host_band_gap_eV": 5.93, "stable_charges": [2, 1, 0], "further_charges_may_be_stable": true, "transition_levels": [{"charges": "+2/+1", "above_valence_band_eV": 5.09, "below_conduction_band_eV": 0.84}, {"charges": "+1/0", "above_valence_band_eV": 5.29, "below_conduction_band_eV": 0.64}]}, "structure": {"cell": {"a": 4.204, "c": 21.853}, "sites": [["Ba", "2a", 0, 0, 0], ["Ba", "4e", 0, 0, 0.186], ["Zr", "4e", 0, 0, 0.4027], ["O", "2b", 0, 0, 0.5], ["O", "4e", 0, 0, 0.307], ["O", "8g", 0, 0.5, 0.0962]], "relaxed_in": "r²SCAN", "starting_structure": "a calculated one from the Materials Project"}, "ground_state": {"method": "r²SCAN", "program": "our DFT code", "energy_above_hull_meV_per_atom": 0, "magnetic_order": "none"}, "notes_on_the_results": {"notes": ["Charges from +2 to 0 were calculated, in a supercell of 108 atoms whose images lie 12.6 Å apart. There, at one mean-value k-point, away from Γ, VASP relaxed 13 defect structures with PBEsol, and then, with r²SCAN, the best at each charge that the defect held. A relaxation stops, often at its first step in the second functional, once it is predicted to gain under 4 meV more in the first or 8 meV in the second, and that gain is counted. One that runs out of steps may have up to 50 meV left. The size correction (after Kumagai and Oba) uses a static permittivity of 24 to 45 by axis. Of two sites it is on the one that is lowest at a charge of +2, by 1.34 eV in PBEsol. Its other charges were started only there, and on another site its levels may differ.", "As the Fermi level rises through the gap, the defect's charge goes from +2 to +1, then 0. (+2/+1) lies 5.09 eV above the valence-band top and 0.84 eV below the conduction-band bottom. (+1/0) lies 5.29 eV above the valence-band top and 0.64 eV below the conduction-band bottom. No negative state was found to be stable in the gap.", "Counting from the valence-band top, the study from r²SCAN's energies, in HSE06's gap of 4.7 eV, has (+2/+1) at 4.10 eV; (+1/0) not settled. That puts (+2/+1) 0.58 eV below HSE06's conduction-band bottom. That study's energy at a charge of +1 isn't plain r²SCAN's, whose self-interaction tends to spread a carrier. The trapped electron's energy is taken from its orbital, as calculated in the same structure without that carrier.", "At a charge of +2, it has 6 O at 1.97 to 2.52 Å, where Ba had 9 O at 2.64 to 2.98 Å (of which 3 O are now 3.49 to 3.74 Å away), and lies 0.6 Å off the site, and one O atom has moved 0.9 Å towards the defect's site. At a charge of +1, with one unpaired electron and 79% of the atoms' spin on one Zr, it has 4 O at 2.02 to 2.31 Å, where Ba had 9 O at 2.64 to 2.98 Å (of which 5 O are now 3.33 to 3.81 Å away), and lies 0.9 Å off the site. At a charge of 0, it has 4 O at 2.06 to 2.35 Å, where Ba had 9 O at 2.64 to 2.98 Å (of which 5 O are now 3.52 to 4.00 Å away), and lies 1.0 Å off the site.", "At a charge of +2, DD-RSH-CAM leaves a force of 1.0 eV/Å, net of any in the perfect cell, on an atom, so that state might gain up to some tenths of an eV by relaxing. With self-interaction taken out, the study in r²SCAN traps an electron 0.58 eV from the conduction-band bottom, at a charge of +1. Methods can differ by half an eV or more on such a carrier, even on one structure.", "Where Zr has a partly filled d or f shell, its levels are less sure, since its structures and spins come from semilocal functionals, and a hybrid too can misplace such a shell. No run was made at a negative charge, since the search stops where PBEsol shows no level of the defect's own for more electrons, so such a state isn't ruled out.", "The charge +1 is stable by only 0.10 eV, which is within this method's error, so it may not be stable at all."]}, "run_times": {"this_property": ["Our DFT code, r²SCAN DFPT permittivity and Born charges with their ground state (12 atoms, 64 k-points, further k-points of its own for the field's response): 14 s on 16 vCPUs (AMD EPYC).", "Our DFT code, RPA@r²SCAN dielectric matrix at one q-point with its ground state (12 atoms, 9 k-points, 805 empty bands, 150 eV screening cutoff): 15 s on 16 vCPUs (AMD EPYC).", "Our DFT code, DD-RSH-CAM single point (12 atoms, 25 k-points): 19 s on 16 vCPUs (AMD EPYC).", "Our DFT code, DD-RSH-CAM's screened stand-in single point with band energies (12 atoms, 25 k-points, bands at 5 k-points): 39 s on 16 vCPUs (AMD EPYC).", "Our DFT code, r²SCAN single point (12 atoms, 64 k-points): 7 s on 4 vCPUs (Intel Xeon 6975P-C).", "Our DFT code, HSE06 single point with band energies (12 atoms, 25 k-points, bands at 5 k-points): 49 s on 16 vCPUs (AMD EPYC).", "Our DFT code, r²SCAN single point with band energies (12 atoms, 147 k-points, bands at 4 k-points): 11 s on 4 vCPUs (AMD EPYC).", "Our DFT code, r²SCAN DFPT Γ-point phonons, permittivity and Born charges with their ground state (12 atoms, 64 k-points, further k-points of its own for the field's response): 58 s on 4 vCPUs (AMD EPYC).", "pydefect, finite-size charge corrections, 24 runs: 2 to 6 s each on 4 vCPUs, summing to 75 s.", "Its runs, timed or not, include those on the perfect crystal, and the semilocal search for the defect's structures."]}}